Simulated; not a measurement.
{"formula": "Rb2P3", "space_group": "Fddd", "property": "relaxed structure and formation energy", "method": {"name": "r²SCAN+rVV10", "program": "dft"}, "notes": ["A learned potential took the relaxation's first steps, and DFT finished it. No distortion of lower symmetry was looked for, except any that an order of spins or orbitals brings, so the crystal may be unstable against one.", "The hull is built from a list of measured and predicted phases of these elements, in the same method. Most of those were relaxed by a learned potential and then loosely by DFT, which in a few left the potential's cell as it was.", "A label such as Rb1 counts that element's sites, in the structure's order.", "The formation energy is relative to bcc Rb and black P (measured enthalpies usually start from red P or else from white P, which lies higher).", "The gap in r²SCAN+rVV10 is typically 20 to 30% too narrow, by our tests."], "structure": {"origin_choice": 2, "cell": {"a": 8.49, "b": 15.282, "c": 19.283}, "sites": [["Rb", "16g", 0.125, 0.125, 0.2514], ["Rb", "16g", 0.125, 0.125, 0.4858], ["P", "16f", 0.125, 0.4846, 0.125], ["P", "32h", 0.0956, 0.3045, 0.877]], "relaxed_in": "r²SCAN+rVV10", "before_relaxation": {"source": "a calculated one from the Open Quantum Materials Database", "space_group": "Fddd", "origin_choice": 2, "cell": {"a": 8.637, "b": 15.452, "c": 19.545}, "sites": [["Rb", "16g", 0.125, 0.125, 0.2504], ["Rb", "16g", 0.125, 0.125, 0.4864], ["P", "16f", 0.125, 0.4849, 0.125], ["P", "32h", 0.0933, 0.3047, 0.8771]]}}, "values": {"formation_energy_eV_per_atom": -0.566, "energy_above_hull_meV_per_atom": 0, "cohesive_energy_eV_per_atom": 3.03, "band_gap_eV": 1.31, "gap_is_direct": true, "least_direct_gap_eV": 1.31, "density_g_per_cm3": 2.8, "volume_Å3_per_atom": 31.27, "magnetic_order": "none", "dimensions_of_bonding": 3, "is_polar": false, "nearest_neighbours_Å": {"P–P": 2.16, "Rb–P": 3.42}, "neighbours": {"Rb1": "8 P at 3.54 to 3.62 Å", "Rb2": "10 P at 3.42 to 3.51 Å", "P1": "2 P at 2.16 Å (121° apart) and 6 Rb (2 at 3.44, 2 at 3.45 and 2 at 3.60 Å)", "P2": "2 P at 2.16 Å (120° apart) and 6 Rb at 3.42 to 3.62 Å"}, "lowest_mixture_of_other_formulas": [{"formula": "RbP", "space_group": "P2_12_12_1", "share_of_atoms": 0.5, "formation_energy_eV_per_atom": -0.534, "structure_is_by_analogy": true}, {"formula": "Rb3P7", "space_group": "P4_1", "share_of_atoms": 0.5, "formation_energy_eV_per_atom": -0.508, "structure_is_by_analogy": true}], "energy_above_that_mixture_meV_per_atom": -45}, "measured": ["Measured on Rb2P3 (Fmmm): volume 31.77 Å³/atom (diffraction)."], "notes_on_the_results": {"notes": ["Another structure of this formula, a measured one (COD 1539581) in space group Fmmm, lies 1 meV per atom below the crystal, which counts as a tie, and has nearly the same volume.", "The relaxed crystal is itself among the listed phases, one built by analogy with a form of K₂P₃.", "No moments survive from a start with parallel spins.", "The band gap is direct, at a point near k = (0, 0, 0.47). Here k is in the reciprocal axes of the conventional cell."], "on_the_method": {"known_error": "On compounds with a large volume per atom in our tests, it missed measured formation enthalpies by 0.06 eV per atom and volumes by 1.7% on average. Its competing phases and elements may have used any of our builds. Put on one zero, their energies agreed within 0.13 meV per atom in nine of ten, but about one magnetic run in fifty ended in another state."}}, "run_times": {"relaxation_and_ground_state": ["The learned potential PET-MAD, first guess at the structure, which DFT may not use (20 atoms): 9 s on 4 vCPUs (AMD EPYC).", "r²SCAN+rVV10 single point, 2 runs (20 atoms): 10 s (60 k-points) and 12 s (3×3×3 k-mesh, spin-polarised) on 16 vCPUs (Intel Xeon).", "r²SCAN+rVV10 relaxation (20 atoms, 3×3×3 k-mesh, 5 steps): 11 s on 16 vCPUs (Intel Xeon).", "r²SCAN+rVV10 single point with band energies, 3 runs (20 atoms, 3×3×3 k-mesh): from 8 s (bands at 8 k-points) to 14 s (bands at 52 k-points) on 16 vCPUs (Intel Xeon), summing to 31 s.", "Together these used 18 vCPU-minutes."]}}